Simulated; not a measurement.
{"formula": "C4HF3N2O", "space_group": "P2_1/c", "property": "spin–orbit splittings at the band edges", "method": {"name": "r²SCAN with spin–orbit coupling", "program": "dft", "known_error": "In our tests on 11 semiconductors with no atom heavier than tellurium, r²SCAN's split-off energies were typically 5% under the measured ones (in Carrier and Wei, arXiv:cond-mat/0403409), while its gaps are usually too narrow, and its spin splittings have had only one test against measurement (Sakano et al., arXiv:1205.3005)."}, "notes": ["The bands, and so the gap, were made self-consistent with spin–orbit coupling, with no atom moved.", "The crystal has an inversion, which with time reversal keeps every level twofold, so no band's spins are split.", "Coordinates of k are in the reciprocal axes of the conventional cell.", "The remaining notes are on the crystal's structure and ground state.", "In a crystal of molecules, the gap in r²SCAN+rVV10 was typically 35 to 45% narrower than by G₀W₀ in our tests."], "values": {"r²SCAN_gap_without_the_coupling_eV": 3.27, "r²SCAN_gap_with_the_coupling_eV": 3.27, "valence_top_at": "near k = (0, 0.46, 0)", "conduction_bottom_at": "near k = (0.25, 0.5, 0.08)", "valence_spin_splitting_meV": 0, "valence_spin_splitting_coefficient_α_eV_Å": 0, "conduction_spin_splitting_meV": 0, "conduction_spin_splitting_coefficient_α_eV_Å": 0}, "structure": {"cell": {"a": 10.381, "b": 4.783, "c": 9.694, "beta": 99.47}, "sites": [["C", "4e", 0.1572, 0.0526, 0.4476], ["C", "4e", 0.2003, 0.2197, 0.5582], ["C", "4e", 0.2387, 0.6712, 0.9219], ["C", "4e", 0.326, 0.1733, 0.6434], ["H", "4e", 0.4793, 0.6101, 0.163], ["O", "4e", 0.3693, 0.1779, 0.2449], ["N", "4e", 0.3498, 0.726, 0.9962], ["N", "4e", 0.3909, 0.5538, 0.1033], ["F", "4e", 0.0424, 0.0898, 0.3672], ["F", "4e", 0.1279, 0.0726, 0.093], ["F", "4e", 0.1946, 0.6576, 0.3169]], "relaxed_in": "r²SCAN+rVV10", "starting_structure": "a measured one from the Crystallography Open Database"}, "ground_state": {"method": "r²SCAN+rVV10", "program": "dft", "energy_above_hull_meV_per_atom": 325, "magnetic_order": "none"}, "notes_on_the_results": {"notes": ["Without the coupling, neither edge is a threefold level that lies clear of the other bands, so no split-off energy is given.", "The remaining notes are on the crystal's structure and ground state.", "Its volume ends 5% smaller than in the measured structure from which it began. The calculation leaves out thermal and zero-point expansion."]}, "run_times": {"this_property": ["r²SCAN single point, 2 runs (44 atoms): 5 s (24 k-points) and 10 s (80 k-points) on 16 vCPUs (AMD EPYC).", "r²SCAN single point with band energies, 2 runs (44 atoms, 24 k-points): 7 s (bands at 12 k-points) and 22 s (bands at 57 k-points) on 16 vCPUs.", "r²SCAN+SOC single point with band energies (44 atoms, 24 k-points, with a search for the band edges over many further k-points): 17 s on 16 vCPUs (AMD EPYC).", "Together these used 16 vCPU-minutes."]}}